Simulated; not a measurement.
{"step": "As–H → bare As + H in a nearby bond, in a cell of charge +1", "site": "a dangling bond on As, backed by three Ga", "place": "1.2 Å into the GaAs from interface 2, the lower (110) face of GaAs under HfO₂", "stack": "HfO₂ on GaAs(110)", "series": ["H that leaves one passivated site, to end in a nearby bond (at H110, a dangling bond on As, backed by three Ga) in a stack of HfO₂ on GaAs(110), by the charge", "the step X–H → bare X + H in a nearby bond, in a cell of charge +1 (X is the site's own atom), at the dangling bonds in a stack of HfO₂ on GaAs(110)"], "model": "The clean cell has 217 atoms and is 11.3 × 12.0 Å in the plane. It repeats 16 Å of GaAs and 11 Å of amorphous HfO₂, with no vacuum. The cell is a periodic stack of 16 Å of GaAs(110), at its own r²SCAN lattice in the plane, and 11 Å of amorphous HfO₂, of about 9.7 g/cm³. The channel's two faces have 10 As–Hf, 10 Ga–O, 2 Ga–H and 2 As–H bonds. The film has just enough oxygen to close every shell. The learned potentials NEP89 and PET-MAD melted the film and cooled it over about 160 ps, with restraints that kept the faces' chosen bonds, the layers and a small dipole, and kept it from crystallising. It was chosen from several such quenches for a clean gap and a weak field in the channel, in r²SCAN. r²SCAN made and undid 12 defects in it, to let it settle, and relaxed its atoms and its period. A real interface has many local structures, and this is only one model. Its faces' As was allowed to bond to the film's metal but not to O, which sets a large dipole. One As atom there is threefold. In HSE06 the film's bands, and probably its defects' levels with them, lie 1.1 eV lower against the channel than on a cation-terminated (001) face, and the barrier for electrons is 1.0 eV in place of 2.1.", "method": "Plane-wave PAW DFT in our DFT code, with waves that fade out about a cutoff of 510 eV and end at 561, the one k-point (¼, ¼, ¼) and 0.01 eV of Gaussian smearing. A model of springs sketched routes for this step, with its possible partners and the sides from which they meet. A learned potential followed those, and proposed 4 routes. The meta-GGA r²SCAN took a single point at each one's top, and relaxed the ends of each, with all atoms free in a fixed lattice. It ran a climbing-image nudged elastic band of five inner images on 1 of them. The values in the screened hybrid HSE06 and the double range-separated hybrid HISS are single points on r²SCAN's structures. A charge's periodic images are removed by this study's own solution of Komsa and Pasquarello's model for layered dielectrics. A band edge is the bulk's in the same functional, lined up by the potential in its layer. Every functional's start, top and end were solved with a search for lower electronic states. This is one step at one site of one model, and another mechanism can be lower. The energies have no vibrations, tunnelling or temperature.", "known_errors": "Against 10 measured activation energies of H₂'s reaction with dangling bonds and of the H's loss, with zero-point terms, HSE06 was 0.35 eV off on average (16% of their size). That missed our marks, but beat predicting no change between like cases. The others' mean misses were: HISS 0.36 eV (17%), r²SCAN 0.39 eV (18%). At the Si and Ge of a channel, its barriers counted from H₂ in the gas were on average 0.33 eV too low (21%), and its energies to free an H atom 0.48 eV too high (18%). Some of the measured barriers count from H₂ dissolved in the oxide, which could move that first error by 0.1 eV (6%) either way. Those are all in Si, SiGe, SiC or SiO₂, and no other material's, passivant's or step's energy was checked. This stack's HSE06 barrier for holes from GaAs into amorphous HfO₂, as a mean over its interfaces, is 0.92 eV (38%) over the median of 3 laboratories' measurements, which span 0.8 eV. This stack's HSE06 barrier for electrons from the valence edge of GaAs into amorphous HfO₂, as a mean over its interfaces, is 1.04 eV (32%) under one laboratory's measurement. In 162 cases drawn at random, a wider search from another seed found a top over 0.1 eV lower in r²SCAN for 11, by up to 1.05 eV (65% of its barrier). In 124 cases, VASP's r²SCAN barrier on the same structures differed by 0.01 eV on average (0.9%).", "notes": ["In r²SCAN H218 ends on As9 alone, and not midway in a bond.", "The hybrids' values are single points on r²SCAN's path.", "In HSE06, HISS and r²SCAN throughout the step a carrier stays in the stack's own bands, or on atoms further from the site, so the reacting atoms have another charge than the cell's, and the energies have no correction."], "conventions": "The reaction energy is the end's less the start's. Each is this route's own local minimum, with the reactants or the products side by side, and their lowest form can lie well under it. Atoms keep their numbers in the clean stack, but for added ones and the site's own H, which follow those, and z runs across the layers. Each near atom is given in one periodic image, so a bond may cross the cell's edge. An IAO charge is an atom's charge in our DFT code's intrinsic atomic orbitals. This thin cell's gap is wider than the bulk's, so it can hold a carrier on atoms that it would leave in a thick layer.", "bonds_in_r²SCAN": {"broken": ["As12–H218"], "formed": ["As9–H218"]}, "barrier_eV": {"HSE06": 1.44, "HISS": 1.66, "r²SCAN": 1.37}, "reverse_barrier_eV": {"HSE06": 1.45, "HISS": 1.66, "r²SCAN": 1.38}, "reaction_energy_eV": {"HSE06": -0.01, "HISS": 0.0, "r²SCAN": -0.01}, "agreement_of_the_functionals": {"spread_of_the_barrier": "0.29 eV, or 20% of HSE06's barrier", "all_give_the_reaction_energy_one_sign": true}, "paths": {"r²SCAN": {"distance_along_it_angstrom": [0.0, 0.66, 1.45, 2.15, 2.81, 3.5, 4.21], "uncorrected_energy_eV": [0.0, 0.11, 0.7, 1.37, 0.71, 0.14, -0.01], "lengths_angstrom": {"As9–H218": [3.94, 3.4, 2.66, 1.93, 1.56, 1.52, 1.51], "Ga10–H218": [3.25, 3.02, 2.69, 2.5, 2.7, 3.02, 3.3], "As12–H218": [1.5, 1.5, 1.55, 1.9, 2.6, 3.27, 3.85]}}}, "hydrogen's_vibrations_in_r²SCAN": {"moving_atoms_with_all_others_held": ["H218"], "harmonic_modes_per_cm": {"start": [524, 572, 2242], "top": ["999i", 681, 945], "end": [561, 572, 2170]}, "zero_point_energy_to_add_eV": {"barrier": {"H": -0.106, "D": -0.075}, "reverse_barrier": {"H": -0.104, "D": -0.074}, "reaction_energy": {"H": -0.002, "D": -0.002}}}, "rates": {"about": "Estimates as (kT/h) exp(−barrier/kT), with any zero-point term above, and with no entropy or tunnelling. They are for atoms that already lie as at that end, so the supply of a reactant isn't in them. A barrier under 0.15 eV has none, nor has a path with no top between its ends, or an end that is held or that lies over a dip. The isotope ratio is from the harmonic partition functions of the modes above. An error of 0.1 eV is a factor of 18 at 125 °C, and of 6 at 400 °C.", "forward at 125 °C": {"log10_per_second": {"HSE06": -4.0, "HISS": -6.8, "r²SCAN": -3.1}, "spread_in_decades": 3.7, "rate_over_that_with_D_for_every_moving_H": 2.8}, "forward at 400 °C": {"log10_per_second": {"HSE06": 3.2, "HISS": 1.5, "r²SCAN": 3.7}, "spread_in_decades": 2.2, "rate_over_that_with_D_for_every_moving_H": 1.9}, "reverse at 125 °C": {"log10_per_second": {"HSE06": -4.1, "HISS": -6.8, "r²SCAN": -3.2}, "spread_in_decades": 3.6, "rate_over_that_with_D_for_every_moving_H": 2.7}, "reverse at 400 °C": {"log10_per_second": {"HSE06": 3.1, "HISS": 1.5, "r²SCAN": 3.6}, "spread_in_decades": 2.1, "rate_over_that_with_D_for_every_moving_H": 1.9}}, "electrons_in_HSE06": {"gap of GaAs, eV": 1.25, "start": {"iao_charges": {"H218": 0.05, "As12": -0.04, "As9": -0.22, "Ga10": 0.31}, "hirshfeld_spins": {"As70": 0.04, "As87": 0.03, "As54": 0.03, "As51": 0.03}}, "top": {"iao_charges": {"H218": 0.06, "As12": -0.18, "As9": -0.17, "Ga10": 0.31}, "hirshfeld_spins": {"As70": 0.04, "As87": 0.04, "As54": 0.03, "As51": 0.03}}, "end": {"iao_charges": {"H218": 0.01, "As12": -0.23, "As9": 0.0, "Ga10": 0.3}, "hirshfeld_spins": {"As70": 0.04, "As87": 0.03, "As54": 0.03, "As51": 0.03}}}, "ends_in_r²SCAN": {"start": [{"atom": "H218", "bonds_angstrom": {"As12": 1.497}}, {"atom": "As12", "bonds_angstrom": {"H218": 1.497, "Ga11": 2.451, "Ga10": 2.468, "Ga21": 2.468}, "bond_angles_degrees": [101.2, 104.9, 107.1, 107.4, 116.2, 118.1]}, {"atom": "As9", "bonds_angstrom": {"Ga8": 2.451, "Ga10": 2.459, "Ga19": 2.506}, "bond_angles_degrees": [99.4, 99.7, 107.8]}, {"atom": "Ga10", "bonds_angstrom": {"O108": 1.985, "As22": 2.437, "As9": 2.459, "As12": 2.468}, "bond_angles_degrees": [100.7, 101.1, 103.1, 104.1, 120.3, 123.5]}], "end": [{"atom": "H218", "bonds_angstrom": {"As9": 1.512}}, {"atom": "As12", "bonds_angstrom": {"Ga10": 2.392, "Ga11": 2.431, "Ga21": 2.465}, "bond_angles_degrees": [96.5, 102.1, 103.9]}, {"atom": "As9", "bonds_angstrom": {"H218": 1.512, "Ga8": 2.467, "Ga19": 2.531, "Ga10": 2.547}, "bond_angles_degrees": [101.5, 106.1, 107.1, 108.0, 108.2, 123.7]}, {"atom": "Ga10", "bonds_angstrom": {"O108": 1.972, "As12": 2.392, "As22": 2.415, "As9": 2.547}, "bond_angles_degrees": [103.2, 104.9, 104.9, 106.0, 116.5, 122.1]}]}, "near_atoms_in_r²SCAN_angstrom": {"start": {"H218": [-0.18, -1.9, -0.15], "As12": [0.73, -1.86, 1.05], "As9": [0.44, 1.96, 0.39], "Ga10": [2.08, 0.19, 0.87], "O138": [-1.06, -0.17, -2.8], "O105": [-3.18, -0.46, -0.79], "Ga19": [-0.76, 2.03, 2.59], "Ga21": [-0.91, -1.94, 2.89], "O108": [3.41, -0.34, -0.5], "O161": [-0.91, -3.15, -1.54], "Hf198": [-0.79, -2.12, -3.19], "O153": [-2.0, 2.21, -2.61], "Hf113": [-0.34, 1.5, -3.69], "O186": [1.32, 2.39, -3.05], "Ga11": [1.89, -4.02, 1.02], "Ga8": [1.59, 4.11, 0.5], "As22": [3.35, 0.07, 2.95], "H104": [-2.71, 3.87, -0.31], "Hf152": [4.14, -2.2, -1.02], "Hf127": [4.71, 0.9, -1.71], "O109": [3.14, -3.99, -0.53], "As32": [0.5, -1.98, 4.89], "O132": [-0.68, 4.79, -2.08], "O107": [2.22, 4.62, -1.32], "Hf170": [-0.78, -5.08, -1.91], "As20": [3.21, 4.02, 2.59], "Ga13": [4.75, 2.07, 2.8]}, "top, those over 0.1 Å from the start": {"H218": [0.0, 0.0, 0.0], "As12": [0.56, -1.66, 0.72], "As9": [0.57, 1.75, 0.57], "Ga10": [2.26, 0.02, 1.07], "Ga21": [-0.83, -1.89, 2.75], "Ga11": [1.79, -3.89, 0.91], "As22": [3.49, 0.07, 3.09]}, "end, those over 0.1 Å from the start": {"H218": [-0.26, 1.79, -0.36], "As12": [0.51, -1.86, 0.57], "As9": [0.7, 2.0, 0.78], "Ga10": [2.11, -0.11, 0.93], "Ga19": [-0.88, 2.04, 2.76], "Ga21": [-0.77, -1.93, 2.68], "O161": [-1.07, -3.18, -1.56], "Ga11": [1.84, -3.85, 0.99], "Ga8": [1.64, 4.27, 0.53]}}, "run_times": ["r²SCAN relaxation in our DFT code (217 atoms): 143 s on 16 vCPUs (AMD EPYC).", "r²SCAN single point with a search for lower states in our DFT code, 4 runs (217 atoms): 282 to 460 s each on 32 vCPUs (AMD EPYC, Intel Xeon).", "sketches of the reaction's routes from a model of springs: 3 s on 2 vCPUs (AMD EPYC).", "searches for saddles and their ends with a learned potential, and not DFT (217 atoms): 28 s on one shared H100.", "r²SCAN single point in our DFT code, 4 runs (217 atoms): 90 to 491 s each on 32 vCPUs (AMD EPYC, Intel Xeon).", "r²SCAN relaxation of a reaction's end in our DFT code, 8 runs (217 atoms): 134 to 733 s each on 32 vCPUs (AMD EPYC, Intel Xeon).", "r²SCAN elastic band in our DFT code (217 atoms): 1,942 s on 32 vCPUs (AMD EPYC).", "HSE06 single point with a search for lower states in our DFT code, 3 runs (217 atoms): 87 to 90 s each on one H100.", "HSE06 single point with a search for lower states in our DFT code (217 atoms): 69 s on one H200.", "HISS single point with a search for lower states in our DFT code, 4 runs (217 atoms): 94 to 115 s each on one H100.", "r²SCAN displacements of hydrogen in our DFT code, 3 runs (217 atoms): 337 to 1,396 s each on 32 vCPUs (AMD EPYC, Intel Xeon)."]}